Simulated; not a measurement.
{"formula": "CuWO4", "space_group": "P-1", "property": "altermagnetism and spin splitting", "method": {"name": "r²SCAN+U (U = 3 eV on Cu and 3 eV on W)", "program": "dft", "known_error": "Its classing of a given order agreed with a second analysis for all 137 antiferromagnets in our tests, so it is as sure as the calculated order and structure."}, "notes": ["The values leave out spin–orbit coupling.", "The remaining notes are on the crystal's structure and ground state.", "A crystal with this formula and space group has been made, but this one began from another, predicted structure, and needn't have the same arrangement of atoms.", "In our tests on ten oxides and oxychlorides of divalent Cu, the gap in r²SCAN with a U missed measured ones by 0.4 eV on average, and was from 1.0 too narrow to 0.4 too wide.", "r²SCAN+U can choose the wrong magnetic order, or give one to a crystal that really has none."], "structure": {"cell": {"a": 5.143, "b": 5.395, "c": 5.814, "alpha": 113.99, "beta": 91.83, "gamma": 96.52}, "sites": [["Cu", "2i", 0.2357, 0.0468, 0.1524], ["W", "2i", 0.2412, 0.4572, 0.8061], ["O", "2i", 0.0847, 0.7233, 0.204], ["O", "2i", 0.1594, 0.7732, 0.7981], ["O", "2i", 0.3333, 0.2657, 0.5053], ["O", "2i", 0.4021, 0.308, 0.0281]], "relaxed_in": "r²SCAN+U (U = 3 eV on Cu and 3 eV on W)", "starting_structure": "a calculated one from the Open Quantum Materials Database"}, "values": {"is_altermagnet": false, "largest_spin_moment_within_a_sphere_μB": 0.71}, "measured": ["Measured: ordered moment 0.67 μB (for Cu).", "Measured: ordered moment 0.67 μB (triclinic cuproscheelite, for Cu)."], "ground_state": {"method": "r²SCAN+U", "program": "dft", "energy_above_hull_meV_per_atom": 47, "magnetic_order": "antiferromagnetic"}, "notes_on_the_results": {"notes": ["In the calculated order, spins are parallel out to 5.14 Å, and opposed in all of the Cu–Cu pairs at 5.28 Å and in all at 5.40 Å. The real crystal's pattern can be another.", "It isn't an altermagnet, since a translation takes one spin's atoms to the other's, which makes the two spins' bands the same at every k-point. None of the orders that were searched is one.", "The remaining notes are on the crystal's structure and ground state.", "The crystal lies 47 meV per atom above another structure of this formula, a measured one (COD 2101692) in space group P-1 too but with its atoms arranged differently."]}}